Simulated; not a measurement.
{"formula": "Li3CrV2Se6", "space_group": "C2/m", "property": "electric field gradients and quadrupole couplings", "method": {"name": "r²SCAN", "program": "dft", "known_error": "In our tests on 74 crystals, none a known magnet or with a U, 83 quadrupole couplings lay typically 10% from the measured ones, but small ones can be far off, and in four salts with nearly degenerate d orbitals Fe's Mössbauer splittings were mostly 1.6 to 3 times too large."}, "notes": ["The gradients are for atoms at rest. Vzz is the tensor's principal value of largest size. A coupling is the size of eQVzz/h, for the isotope's tabulated quadrupole moment Q (Stone, IAEA, INDC(NDS)-0833, 2021). A site's number counts its element's sites in the structure's order.", "The gradients are those of the magnetic state, whose order, uneven filling of the orbitals or slight distortion can give a site a gradient or an asymmetry that the structure's symmetry forbids. Where it makes a site's atoms differ, the largest is given. An NQR line leaves out the hyperfine field of that order, which would split it.", "The remaining notes are on the crystal's structure and ground state.", "Without a U, r²SCAN can turn an insulating sulfide or selenide with moments into a metal, as r²SCAN did GaV₄S₈ in our tests, though most such metals had no gap in HSE06 either.", "r²SCAN can give a metal moments that are too large, or that the real one lacks, and can choose the wrong order."], "caution": "Some of these results are doubtful; see the notes after them.", "values": {"sites": {"Li1": {"Vzz_1e21_V_per_m2": 0.04, "asymmetry": 0.09, "isotope": "7Li", "quadrupole_coupling_size_MHz": 0.043, "highest_NQR_line_MHz": 0.022}, "Li2": {"Vzz_1e21_V_per_m2": -0.02}, "Cr": {"Vzz_1e21_V_per_m2": 1.85, "asymmetry": 0.69, "isotope": "53Cr", "quadrupole_coupling_size_MHz": 6.72, "highest_NQR_line_MHz": 3.62}, "V": {"Vzz_1e21_V_per_m2": -2.49, "asymmetry": 0.49, "Vzz_axis": "at 81° to its shortest bond (to Se)", "isotope": "51V", "quadrupole_coupling_size_MHz": 3.13, "highest_NQR_line_MHz": 0.653}, "Se1": {"Vzz_1e21_V_per_m2": 7.16, "asymmetry": 0.9}, "Se2": {"Vzz_1e21_V_per_m2": -4.13, "asymmetry": 0.71}}}, "structure": {"cell": {"a": 6.44, "b": 10.986, "c": 6.661, "beta": 108.85}, "sites": [["Li", "2a", 0, 0, 0], ["Li", "4g", 0, 0.3241, 0], ["Cr", "2d", 0, 0.5, 0.5], ["V", "4h", 0, 0.1535, 0.5], ["Se", "4i", 0.2533, 0, 0.7358], ["Se", "8j", 0.2369, 0.3334, 0.7241]], "relaxed_in": "r²SCAN", "starting_structure": "a calculated one from the Alexandria database"}, "ground_state": {"method": "r²SCAN", "program": "dft", "energy_above_hull_meV_per_atom": 23, "magnetic_order": "ferromagnetic", "kind_of_order_is_decided_in_this_method": false}, "notes_on_the_results": {"notes": ["By Löwdin's projections, V's d orbitals hold 3.67 electrons, and dxy + dx²−y² − (dxz + dyz)/2 − dz² is −0.18, with z along the axis of Vzz. These counts move charge from anions to cations, so they compare only between sites with like neighbours, and to about 0.03 electron. A positive imbalance makes Vzz more positive, but uneven p orbitals, which aren't counted, often outweigh it.", "At Li1, Li2, Cr, Se1 and Se2, a coarser mesh of k-points may change the gradient by up to a quarter, or by 0.04 × 10²¹ V/m² where it is small.", "At Li2 the asymmetry comes out as 0.30, and 7Li's coupling and highest NQR line as 0.019 and 0.009 MHz. Only Vzz is given as a value, and it shows only that the gradient is near zero, since in a metal so small a one may be mostly the k-mesh's noise.", "Where the asymmetry is near 1, Vzz's sign and axis say little.", "The remaining notes are on the crystal's structure and ground state.", "The magnetic order is undecided, since the lowest states are too close to rank with confidence."]}, "run_times": {"this_property": ["r²SCAN single point with electric field gradients, 2 runs (12 atoms, spin-polarised): 83 s (448 k-points) and 3.2 min (900 k-points) on 16 vCPUs (Intel Xeon).", "r²SCAN single point (12 atoms, 8×8×8 k-mesh, spin-polarised): 2.1 min on 16 vCPUs (Intel Xeon).", "Together these used 1.8 vCPU-hours."]}}